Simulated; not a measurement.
{"formula": "RuRhPt4", "space_group": "P4/mmm", "property": "Bader charges", "method": {"name": "r²SCAN, with Bader's analysis of the density", "program": "our DFT code", "known_error": "In our tests on over 100 crystals, our DFT code's and VASP's mean charges of an element differed by 0.01 e in the median, and by about 0.3 e at most, in perchlorates, where our DFT code's match a calculation with all the electrons."}, "notes": ["A Bader charge is not an oxidation state: in a salt it's usually smaller, and in an alloy it also counts how the atoms share the space.", "Our own script averages the atoms' charges, and gives any maximum of the density on a bond between two like atoms of a non-metal or metalloid to those atoms.", "Electrons between the atoms, as in an electride, count as an atom's unless the density has a maximum there.", "The values leave out spin–orbit coupling.", "The remaining notes are on the crystal's structure and ground state.", "The magnetic orders were compared without spin–orbit coupling, which is strong on Rh, and can change which is lowest.", "r²SCAN can give a metal moments that are too large, or that the real one lacks, and can choose the wrong order."], "caution": "The crystal's structure or ground state is in some doubt; see the notes after the results.", "values": {"mean_charges_e": {"Ru": 0.42, "Rh": 0.25, "Pt": -0.17}, "mean_basin_volumes_Å3": {"Ru": 12.9, "Rh": 13.4, "Pt": 15.6}}, "structure": {"cell": {"a": 2.743, "c": 11.792}, "sites": [["Ru", "1a", 0, 0, 0], ["Rh", "1d", 0.5, 0.5, 0.5], ["Pt", "2g", 0, 0, 0.3355], ["Pt", "2h", 0.5, 0.5, 0.159]], "relaxed_in": "r²SCAN", "starting_structure": "a calculated one from the Alexandria database"}, "ground_state": {"method": "r²SCAN", "program": "our DFT code", "energy_above_hull_meV_per_atom": 11, "magnetic_order": "antiferromagnetic", "kind_of_order_is_decided_in_this_method": false}, "notes_on_the_results": {"notes": ["The remaining notes are on the crystal's structure and ground state.", "The magnetic order is undecided, since the lowest states are too close to rank with confidence."]}, "run_times": {"this_property": ["Our DFT code, r²SCAN single point with Bader charges (12 atoms, 648 k-points, spin-polarised): 29 s on 16 vCPUs (AMD EPYC)."]}}